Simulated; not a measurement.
{"formula": "Ca2PtAg", "space_group": "P2_1/m", "property": "relaxed structure and formation energy", "method": {"name": "r²SCAN", "program": "our DFT code", "known_error": "On alloys and other crystals with few anions or none in our tests, it missed measured formation enthalpies by 0.05 eV per atom and volumes by 1.5% on average. Its competing phases and elements may have used any of our builds. Put on one zero, their energies agreed within 0.13 meV per atom in nine of ten, but about one magnetic run in fifty ended in another state."}, "notes": ["A learned potential took the relaxation's first steps, and DFT finished it. No distortion of lower symmetry was looked for, except any that an order of spins or orbitals brings, so the crystal may be unstable against one.", "The values with spin–orbit coupling rest on a further run, with no atom moved. All the others leave it out. In our tests on six compounds, our DFT code and VASP differed by 0.01 eV per atom on average in the coupling's effect on the formation energy.", "The hull is built from a list of measured and predicted phases of these elements, in the same method. Most of those were relaxed by a learned potential and then loosely by DFT, which in a few left the potential's cell as it was.", "In our tests the cohesive energies of 22 transition metals missed by 0.4 eV per atom on average, and a compound carries its elements' errors in proportion.", "The states at the Fermi level are averaged over about 0.1 eV.", "A label such as Ca1 counts that element's sites, in the structure's order.", "The formation energy is relative to fcc Ca, fcc Pt and fcc Ag."], "caution": "Some of these results are doubtful; see the notes after them.", "structure": {"cell": {"a": 5.857, "b": 4.465, "c": 7.97, "beta": 110.67}, "sites": [["Ca", "2e", 0.2067, 0.25, 0.4368], ["Ca", "2e", 0.234, 0.25, 0.9216], ["Pt", "2e", 0.6452, 0.25, 0.2895], ["Ag", "2e", 0.6636, 0.25, 0.7849]], "relaxed_in": "r²SCAN", "before_relaxation": {"source": "a calculated one from the Alexandria database", "space_group": "P2_1/m", "cell": {"a": 5.888, "b": 4.508, "c": 8.002, "beta": 110.66}, "sites": [["Ca", "2e", 0.2072, 0.25, 0.4372], ["Ca", "2e", 0.2346, 0.25, 0.9214], ["Pt", "2e", 0.6482, 0.25, 0.2894], ["Ag", "2e", 0.6661, 0.25, 0.7858]]}}, "values": {"formation_energy_eV_per_atom": -0.675, "energy_above_hull_meV_per_atom": 0, "cohesive_energy_eV_per_atom": 3.85, "band_gap_eV": 0.0, "states_at_fermi_level_per_eV_per_atom": 0.35, "unenhanced_sommerfeld_coefficient_mJ_per_K2_per_mol_of_atoms": 0.83, "density_g_per_cm3": 6.52, "volume_Å3_per_atom": 24.38, "magnetic_order": "none", "formation_energy_with_spin_orbit_eV_per_atom": -0.645, "band_gap_with_spin_orbit_eV": 0.0, "states_at_fermi_level_with_spin_orbit_per_eV_per_atom": 0.36, "dimensions_of_bonding": 3, "is_polar": false, "nearest_neighbours_Å": {"Pt–Ag": 2.8, "Ca–Pt": 3.03}, "neighbours": {"Ca1": "4 Pt (2 at 3.03, 1 at 3.08 and 1 at 3.18 Å), 3 Ag at 3.10 Å and 7 Ca at 3.69 to 3.92 Å", "Ca2": "3 Pt (2 at 3.03 and 1 at 3.07 Å), 4 Ag (1 at 3.07 and 3 at 3.13 Å) and 5 Ca (2 at 3.67, 1 at 3.81 and 2 at 3.82 Å)", "Pt": "2 Ag at 2.80 Å and 7 Ca at 3.03 to 3.18 Å", "Ag": "2 Pt at 2.80 Å and 7 Ca (1 at 3.07, 3 at 3.10 and 3 at 3.13 Å)"}, "lowest_mixture_of_other_formulas": [{"formula": "Ca3Pt2", "space_group": "R-3", "share_of_atoms": 0.625, "formation_energy_eV_per_atom": -0.911, "structure_is_from": "the Materials Project"}, {"formula": "CaAg2", "space_group": "Imma", "share_of_atoms": 0.375, "formation_energy_eV_per_atom": -0.28, "structure_is_from": "the Materials Project"}], "energy_above_that_mixture_meV_per_atom": -1}, "notes_on_the_results": {"notes": ["Learned potentials relaxed some other structures of this formula and put them higher, and DFT didn't calculate them, so one may still be lower. The nearest is in space group Fm-3m, and is estimated to lie about 35 meV per atom higher.", "The relaxed crystal is itself among the listed phases, one from Alexandria.", "No lower state came from starting with parallel spins."]}, "run_times": {"relaxation_and_ground_state": ["The learned potential PET-MAD, first guess at the structure, which DFT may not use (8 atoms): 10 s on 4 vCPUs (AMD EPYC).", "Our DFT code, r²SCAN single point, 4 runs (8 atoms): from 12 s (160 k-points, light settings) to 21 s (160 k-points, spin-polarised, light settings) on 4 vCPUs, summing to 64 s.", "Our DFT code, r²SCAN single point (8 atoms, 480 k-points): 9 s on 16 vCPUs (AMD EPYC).", "Our DFT code, r²SCAN relaxation (8 atoms, 210 k-points, 5 steps): 11 s on 16 vCPUs (AMD EPYC).", "Our DFT code, r²SCAN single point with band energies (8 atoms, 240 k-points, bands at 324 k-points): 13 s on 16 vCPUs (AMD EPYC).", "Our DFT code, r²SCAN single point with density of states (8 atoms, 96 k-points, 768-point k-mesh for the density of states): 9 s on 16 vCPUs (AMD EPYC).", "Our DFT code, r²SCAN+SOC single point with density of states (8 atoms, 96 k-points, 768-point k-mesh for the density of states): 36 s on 16 vCPUs (AMD EPYC).", "Together these used 26 vCPU-minutes."]}}